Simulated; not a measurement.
{"formula": "TmZn2", "space_group": "Imma", "property": "relaxed structure and formation energy", "method": {"name": "r²SCAN", "program": "our DFT code", "known_error": "On compounds of trivalent lanthanides with 4f in the core in our tests, it missed measured volumes by 1.5% and five formation enthalpies by 0.1 eV per atom on average. Its competing phases and elements may have used one too. Put on one zero, their energies agreed within 0.13 meV per atom in nine of ten, but about one magnetic run in fifty ended in another state."}, "notes": ["The hull is built from a list of measured and predicted phases of these elements, in the same method. Most of those were relaxed by a learned potential and then loosely by DFT, which in a few left the potential's cell as it was.", "The states at the Fermi level are averaged over about 0.1 eV.", "The formation energy is relative to hcp Tm (taken without spin, though weak 5d moments would lower it by about 25 meV per atom) and hcp Zn.", "Tm is calculated as trivalent, with its 4f electrons held in the core, so their moment and levels are left out. Its PAW file is pslibrary's, regenerated with an added f projector that was set by agreement with VASP.", "Holding 4f in the core leaves false steps in formation energy from one lanthanide to the next. The energy above the hull mostly cancels these steps. A frozen 4f shell overstates the lanthanides' contraction. In our r²SCAN tests against measured cells, insulators' volumes were typically 2% too large with Pr or Nd and 1 to 2% too small with Dy to Tm, against 0.5% too large with Y, La or Lu."], "structure": {"cell": {"a": 4.375, "b": 6.907, "c": 7.481}, "sites": [["Tm", "4e", 0, 0.25, 0.0269], ["Zn", "8h", 0, 0.0403, 0.666]], "relaxed_in": "r²SCAN", "before_relaxation": {"source": "a measured one from the Crystallography Open Database", "space_group": "Imma", "cell": {"a": 4.433, "b": 6.949, "c": 7.597}, "sites": [["Tm", "4e", 0, 0.25, 0.06], ["Zn", "8h", 0, 0.038, 0.667]]}}, "values": {"formation_energy_eV_per_atom": -0.455, "energy_above_hull_meV_per_atom": 0, "band_gap_eV": 0.0, "states_at_fermi_level_per_eV_per_atom": 0.46, "unenhanced_sommerfeld_coefficient_mJ_per_K2_per_mol_of_atoms": 1.08, "density_g_per_cm3": 8.81, "volume_Å3_per_atom": 18.84, "magnetic_order_without_4f_moments": "none", "dimensions_of_bonding": 3, "is_polar": false, "nearest_neighbours_Å": {"Zn–Zn": 2.52, "Tm–Zn": 2.99}, "neighbours": {"Tm": "12 Zn at 2.99 to 3.14 Å and 2 Tm at 3.48 Å", "Zn": "4 Zn (2 at 2.52, 1 at 2.54 and 1 at 2.90 Å) and 6 Tm at 2.99 to 3.14 Å"}, "lowest_mixture_of_other_formulas": [{"formula": "TmZn3", "space_group": "Pnma", "share_of_atoms": 0.667, "formation_energy_eV_per_atom": -0.406, "structure_is_from": "the Materials Project"}, {"formula": "TmZn", "space_group": "Pm-3m", "share_of_atoms": 0.333, "formation_energy_eV_per_atom": -0.411, "structure_is_from": "the Materials Project"}], "energy_above_that_mixture_meV_per_atom": -48}, "measured": ["Measured at an unlisted temperature: a = 4.433 Å, b = 6.949 Å and c = 7.597 Å (Debray, Journal of the Less-Common Metals 30, 237, 1973; COD 1539735). The relaxed volume is 3.4% smaller. In the measured cell, the relaxed fractional coordinates put every atom within 0.26 Å of its measured place.", "Measured: volume 19.50 Å³/atom (diffraction)."], "notes_on_the_results": {"notes": ["DFT reaches this structure both by itself and after a learned potential has taken the relaxation's first steps. No distortion of lower symmetry was looked for, except any that an order of spins or orbitals brings, so the crystal may be unstable against one.", "Learned potentials relaxed some other structures of this formula and put them higher, and DFT didn't calculate them, so one may still be lower. The nearest are in space groups P6/mmm, P6_3/mmc and Fd-3m, and are estimated to lie about 10, 70 and 75 meV per atom higher.", "The relaxed crystal is itself among the listed phases, one from the Materials Project, and the Materials Project or the COD lists a sample in its space group.", "No lower state came from starting with parallel or opposed spins."]}, "run_times": {"relaxation_and_ground_state": ["Our DFT code, r²SCAN single point, 11 runs: from 7 s (6 atoms, 288 k-points, light settings) to 22 s (12 atoms, 144 k-points, spin-polarised, light settings) on 4 vCPUs (AMD EPYC), summing to 2.6 min.", "Our DFT code, r²SCAN single point, 2 runs (12 atoms, 160 k-points, spin-polarised, light settings): 12 s each on 16 vCPUs (AMD EPYC).", "Our DFT code, r²SCAN relaxation, 2 runs (6 atoms): 11 s (144 k-points, 5 steps) and 19 s (360 k-points, 6 steps) on 4 vCPUs (AMD EPYC).", "Our DFT code, r²SCAN relaxation (6 atoms, 768 k-points, 4 steps): 10 s on 16 vCPUs (AMD EPYC).", "Our DFT code, r²SCAN single point with band energies (6 atoms, 384 k-points, bands at 317 k-points): 11 s on 16 vCPUs (AMD EPYC).", "Together these used 24 vCPU-minutes."]}}